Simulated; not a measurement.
{"formula": "ZrFeP", "space_group": "Pnma", "property": "relaxed structure and formation energy", "method": {"name": "r²SCAN", "program": "dft", "known_error": "On magnetic metals in our tests, it missed measured formation enthalpies by 0.08 eV per atom and volumes by 2% on average. Its competing phases and elements may have used any of our builds. Put on one zero, their energies agreed within 0.13 meV per atom in nine of ten, but about one magnetic run in fifty ended in another state."}, "notes": ["A learned potential took the relaxation's first steps, and DFT finished it. No distortion of lower symmetry was looked for, except any that an order of spins or orbitals brings, so the crystal may be unstable against one.", "The hull is built from a list of measured and predicted phases of these elements, in the same method. Most of those were relaxed by a learned potential and then loosely by DFT, which in a few left the potential's cell as it was.", "In our tests the cohesive energies of 22 transition metals missed by 0.4 eV per atom on average, and a compound carries its elements' errors in proportion.", "The states at the Fermi level are averaged over about 0.1 eV.", "The formation energy is relative to ω-Zr (lower in r²SCAN than its usual form), ferromagnetic bcc Fe and black P (measured enthalpies usually start from red P or else from white P, which lies higher).", "Our list of phases has no other structure of this formula, so none was compared.", "r²SCAN puts the magnetic metals Cr, Fe and Co too low in energy beside many of their compounds, so one that has been made can seem unstable, most of all where that element is among its competing phases. In our tests, the formation energies of CoSb, Co₂P, Zr₂Co, HfCo₂, FeGe, FeSi and Cr₃Si lay about 0.1 to 0.2 eV per atom above measured ones, but those of Pt's alloys with Cr or Fe (CrPt₃, FePt, FePt₃ and Fe₃Pt) lay about as far below.", "r²SCAN can give a metal moments that are too large, or that the real one lacks, and can choose the wrong order."], "structure": {"cell": {"a": 6.412, "b": 3.598, "c": 7.571}, "sites": [["Zr", "4c", 0.0304, 0.25, 0.173], ["Fe", "4c", 0.1326, 0.25, 0.5625], ["P", "4c", 0.2699, 0.25, 0.8754]], "relaxed_in": "r²SCAN", "before_relaxation": {"source": "a calculated one from the Materials Project", "space_group": "Pnma", "cell": {"a": 6.305, "b": 3.747, "c": 7.003}, "sites": [["Zr", "4c", 0.0123, 0.25, 0.1875], ["Fe", "4c", 0.1447, 0.25, 0.5629], ["P", "4c", 0.284, 0.25, 0.8905]]}}, "values": {"formation_energy_eV_per_atom": -1.016, "energy_above_hull_meV_per_atom": 22, "cohesive_energy_eV_per_atom": 5.6, "band_gap_eV": 0.0, "states_at_fermi_level_per_eV_per_atom": 0.41, "unenhanced_sommerfeld_coefficient_mJ_per_K2_per_mol_of_atoms": 0.97, "density_g_per_cm3": 6.77, "volume_Å3_per_atom": 14.56, "magnetic_order": "antiferromagnetic", "kind_of_order_is_decided_in_this_method": true, "net_moment_μB_per_formula_unit": 0.0, "dimensions_of_bonding": 3, "is_polar": false, "nearest_neighbours_Å": {"Fe–P": 2.37, "Zr–P": 2.66}, "neighbours": {"Zr": "5 P (2 at 2.66, 2 at 2.69 and 1 at 2.73 Å), 6 Fe at 2.89 to 3.11 Å and 4 Zr (2 at 3.20 and 2 at 3.41 Å)", "Fe": "4 P (3 at 2.37 and 1 at 2.53 Å), 2 Fe at 2.65 Å and 6 Zr at 2.89 to 3.11 Å [FeP₄ tetrahedron, angles 99 to 118°]", "P": "4 Fe (3 at 2.37 and 1 at 2.53 Å) and 5 Zr (2 at 2.66, 2 at 2.69 and 1 at 2.73 Å)"}, "lowest_mixture_of_other_formulas": [{"formula": "ZrP", "space_group": "P6_3/mmc", "share_of_atoms": 0.667, "formation_energy_eV_per_atom": -1.557, "structure_is_from": "the Materials Project"}, {"formula": "Fe", "share_of_atoms": 0.333}], "energy_above_that_mixture_meV_per_atom": 22}, "notes_on_the_results": {"notes": ["Through its 5 P, Zr shares edges with 6 Zr and 6 Fe, and corners with 8 Zr (Zr–P–Zr 136 to 138°) and 8 Fe. Through its 4 P, Fe shares edges with 6 Zr and 2 Fe, and corners with 8 Zr and 8 Fe (Fe–P–Fe 99 to 131°)."]}, "run_times": {"relaxation_and_ground_state": ["r²SCAN single point, 2 runs (12 atoms): 11 s (60 k-points, spin-polarised) and 13 s (270 k-points, light settings) on 4 vCPUs (AMD EPYC).", "r²SCAN single point, 36 runs (spin-polarised): from 7 s (12 atoms, 240 k-points, light settings) to 34 s (24 atoms, 128 k-points, light settings) on 16 vCPUs (AMD EPYC), summing to 8.7 min.", "r²SCAN relaxation, 9 runs (spin-polarised): from 13 s (12 atoms, 240 k-points, 3 steps) to 39 s (24 atoms, 120 k-points, 7 steps) on 16 vCPUs (AMD EPYC), summing to 3.9 min.", "r²SCAN single point with band energies (12 atoms, 500 k-points, bands at 334 k-points, spin-polarised): 37 s on 16 vCPUs (AMD EPYC).", "Together these used 3.5 vCPU-hours."]}}